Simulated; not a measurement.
{"formula": "RuIr2", "space_group": "Immm", "property": "Bader charges", "method": {"name": "r²SCAN, with Bader's analysis of the density", "program": "our DFT code", "known_error": "In our tests on over 100 crystals, our DFT code's and VASP's mean charges of an element differed by 0.01 e in the median, and by about 0.3 e at most, in perchlorates, where our DFT code's match a calculation with all the electrons."}, "notes": ["A Bader charge is not an oxidation state: in a salt it's usually smaller, and in an alloy it also counts how the atoms share the space.", "Our own script averages the atoms' charges, and gives any maximum of the density on a bond between two like atoms of a non-metal or metalloid to those atoms.", "Electrons between the atoms, as in an electride, count as an atom's unless the density has a maximum there.", "The values leave out spin–orbit coupling."], "structure": {"cell": {"a": 2.701, "b": 3.823, "c": 8.114}, "sites": [["Ru", "2a", 0, 0, 0], ["Ir", "4i", 0, 0, 0.3348]], "relaxed_in": "r²SCAN", "starting_structure": "a calculated one from the Alexandria database"}, "values": {"mean_charges_e": {"Ru": 0.31, "Ir": -0.16}, "mean_basin_volumes_Å3": {"Ru": 12.7, "Ir": 14.6}}, "ground_state": {"method": "r²SCAN", "program": "our DFT code", "energy_above_hull_meV_per_atom": 7, "magnetic_order": "none"}, "run_times": {"this_property": ["Our DFT code, r²SCAN single point with Bader charges (3 atoms, 4,608 k-points): 54 s on 4 vCPUs (Intel Xeon)."]}}